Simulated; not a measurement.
{"formula": "Yb2RhRuO6", "space_group": "C2/m", "property": "magnetic ground state among collinear orders", "method": {"name": "r²SCAN", "program": "dft", "known_error": "On compounds of Ce, Yb and the actinides in our tests, it told rightly whether a magnet has a net moment or is an antiferromagnet in 29 of 41, and gave moments to 30 of 43 that have no magnetic order. Its competing phases and elements may have used any of our builds. Put on one zero, their energies agreed within 0.13 meV per atom in nine of ten, but about one magnetic run in fifty ended in another state."}, "notes": ["The moments are spins alone, and a site's is that within a sphere whose radius is about 0.4 of its atom's shortest bond. That holds only a third to three quarters of a 4d or 5d ion's spin.", "A label such as O1 counts that element's sites, in the structure's order.", "The values with spin–orbit coupling rest on a further run, with no atom moved and the spins started along c. All the others leave it out.", "r²SCAN binds trivalent Yb too weakly, by about 0.6 eV for each Yb atom beyond its usual error, and divalent YbCl₂ by 0.4, in our tests against measurement. It also puts Yb's filled 4f levels too high, which narrows the gap of a compound of divalent Yb or closes it.", "The magnetic orders were compared without spin–orbit coupling, which is strong on Ru, and can change which is lowest.", "r²SCAN can give a metal moments that are too large, or that the real one lacks, and can choose the wrong order."], "caution": "Some of these results are doubtful; see the notes after them.", "structure": {"cell": {"a": 9.493, "b": 5.38, "c": 5.469, "beta": 124.3}, "sites": [["Yb", "4i", 0.2505, 0, 0.724], ["Rh", "2a", 0, 0, 0], ["Ru", "2d", 0, 0.5, 0.5], ["O", "4i", 0.2529, 0, 0.1314], ["O", "8j", 0.0733, 0.2479, 0.3294]], "relaxed_in": "r²SCAN", "starting_structure": "a calculated one from the Alexandria database"}, "values": {"magnetic_order": "ferromagnetic", "kind_of_order_is_decided_in_this_method": false, "net_moment_μB_per_formula_unit": 3.0, "magnetisation_T": 0.3, "site_moments_μB": {"Yb": 0.64, "Rh": 0.06, "Ru": 0.92, "O1": 0.05, "O2": 0.07}, "spin_polarisation_at_fermi_level_percent": -100, "whole_band_gap_of_the_insulating_spin_eV": 1.42, "with_spin_orbit": {"sizes_of_spin_moments_μB": {"Yb": 0.56, "Ru": 0.9}, "net_spin_moment_μB_per_formula_unit": 2.79}, "without_it_on_the_same_k_points": {"sizes_of_spin_moments_μB": {"Yb": 0.64, "Ru": 0.92}, "net_spin_moment_μB_per_formula_unit": 3.0}, "list_of_orders": [{"order": "parallel spins", "energy_meV_per_magnetic_atom": 0}, {"order": "spins opposed in none of the Ru–Ru pairs at 5.38 Å, 1/3 at 5.46 Å and none of the Yb–Yb pairs at 3.63 Å", "energy_meV_per_magnetic_atom": 3.5}, {"order": "spins opposed in none of the Ru–Ru pairs at 5.38 Å, all at 5.46 Å and all of the Yb–Yb pairs at 3.63 Å", "energy_meV_per_magnetic_atom": 7.5}, {"order": "spins opposed in all of the Ru–Ru pairs at 5.38 Å, 2/3 at 5.46 Å and half of the Yb–Yb pairs at 3.63 Å", "energy_meV_per_magnetic_atom": 11.9}, {"order": "Ru opposed to Yb", "energy_meV_per_magnetic_atom": 30}]}, "ground_state": {"method": "r²SCAN", "program": "dft", "energy_above_hull_meV_per_atom": 113}, "notes_on_the_results": {"notes": ["By their coarse meshes of k-points, the list's energies can be several meV off.", "The polarisation is averaged over about 0.1 eV, and is negative since it favours the minority spin.", "The magnetic order is undecided, since the lowest states are too close to rank with confidence. One of them has opposed spins and no net moment, and the values are for another.", "This is the lowest state found from 15 collinear starts. The list's distances and energies, per Yb or Ru atom, are from rougher runs with fewer k-points, on the structure relaxed from parallel spins. With the two compared states relaxed and with the full k-points, the best other state lies 3.3 meV per Yb or Ru atom higher. The list leaves out further states, from +8.9 up.", "It is a half-metal, with its gap in the majority spin.", "With an open 4f shell on Yb, the crystal may really have a gap: in our tests r²SCAN left none in NaYbS₂, to which HSE06 gave 2.2 eV."]}}